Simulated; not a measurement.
{"formula": "TiIn", "space_group": "Pnma", "property": "magnetic ground state among collinear orders", "method": {"name": "r²SCAN", "program": "dft", "known_error": "On metals with no moment on V to Ni or in an f shell in our tests, it told rightly whether a magnet has a net moment or is an antiferromagnet in 4 of 7, gave moments to 7 of 18 that have no magnetic order, and made weak magnets' moments several times too large. Its competing phases and elements may have used any of our builds. Put on one zero, their energies agreed within 0.13 meV per atom in nine of ten, but about one magnetic run in fifty ended in another state."}, "notes": ["The moments are spins alone, and a site's is that within a sphere whose radius is about 0.4 of its atom's shortest bond.", "r²SCAN can give a metal moments that are too large, or that the real one lacks, and can choose the wrong order."], "caution": "Some of these results are doubtful; see the notes after them.", "values": {"magnetic_order": "antiferromagnetic", "kind_of_order_is_decided_in_this_method": true, "net_moment_μB_per_formula_unit": 0.0, "site_moments_μB": {"Ti": [0.95, -0.95]}, "list_of_orders": [{"order": "the ground state's order (spins opposed in none of the Ti–Ti pairs at 2.88 Å, all at 3.28 Å, all at 5.15 Å and none at 5.18 Å)", "energy_meV_per_magnetic_atom": -32}, {"order": "spins opposed in none of the Ti–Ti pairs at 2.88 Å, half at 3.28 Å, half at 5.15 Å and all at 5.18 Å", "energy_meV_per_magnetic_atom": -7.5}, {"order": "parallel spins", "energy_meV_per_magnetic_atom": 0}, {"order": "spins opposed in half of the Ti–Ti pairs at 2.88 Å, all at 3.28 Å, none at 5.15 Å and half at 5.18 Å", "energy_meV_per_magnetic_atom": 41}, {"order": "spins opposed in all of the Ti–Ti pairs at 2.88 Å, all at 3.28 Å, all at 5.15 Å and all at 5.18 Å (0.3 μB on Ti)", "energy_meV_per_magnetic_atom": 91}]}, "structure": {"cell": {"a": 5.682, "b": 4.717, "c": 5.834}, "sites": [["Ti", "4c", 0.0947, 0.25, 0.1164], ["In", "4c", 0.1073, 0.25, 0.6221]], "relaxed_in": "r²SCAN", "starting_structure": "a calculated one from the Open Quantum Materials Database"}, "ground_state": {"method": "r²SCAN", "program": "dft", "energy_above_hull_meV_per_atom": 58}, "notes_on_the_results": {"notes": ["By their coarse meshes of k-points, the list's energies can be several meV off.", "The crystal lies 58 meV per atom above another structure of this formula, one from the Materials Project in space group P4/mmm.", "Spins are parallel out to 2.93 Å, and opposed in all of the Ti–Ti pairs at 3.24 Å and in all at 4.15 Å. The spins form alternating (012) layers, 1.2 Å apart.", "This is the lowest state found from 15 collinear starts. The list's distances and energies, per Ti, are from rougher runs with fewer k-points, on the structure relaxed from parallel spins. With the two compared states relaxed and with the full k-points, this state lies 37 meV per Ti below parallel spins. The list leaves out further states, from +47 up."]}}